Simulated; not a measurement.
{"formula": "CuFeAlSe4", "space_group": "P4_122", "property": "orbital make-up of the electronic states", "method": {"name": "r²SCAN, with Löwdin's projections of the states", "program": "our DFT code", "known_error": "In our tests on 61 crystals, our DFT code and VASP agreed within 0.05 eV on a centre and 1 point on a share nine times in ten, but another choice of orbitals often changes a share by 10 to 60% of itself, and typically moves a centre by 0.1 eV, or by 0.3 for an early metal's d and 0.7 for a metal's p."}, "notes": ["Our DFT code projects the states on free atoms' orbitals, made orthogonal by Löwdin's method, and our own script averages over energy, so counts and shares are approximate.", "A shell's centre is the mean energy of the middle 80% of its filled states, over all its element's atoms, and its marks are the means around their 10% and 90% points. Its count includes its share of the bonds, so a formally empty shell has one too.", "Energies are from the Fermi level, and states are counted down to −12 eV, or −17 for Al 3p and Se 4p. A shell may have gaps between its marks, so its centre is a mean and needn't be a level. Weight in a distant band can pull a mark far out, and the centre too.", "Densities of states are of both spins, and are converged to about 5%, except beside narrow peaks and in dips. Those at the Fermi level are averaged over about 0.1 eV, so beside a steep edge they take in its tail.", "The rest of the states lies in shells that aren't named, such as most elements' outer s, or in no orbital, as between the atoms. Most metals' empty p shells aren't projected on, so their neighbours' counts and shares take in part of that weight.", "These states are calculated without spin–orbit coupling, which would split Se 4p.", "The remaining notes are on the crystal's structure and ground state.", "Without a U, r²SCAN can turn an insulating sulfide or selenide with moments into a metal, as r²SCAN did GaV₄S₈ in our tests, though most such metals had no gap in HSE06 either.", "r²SCAN can give a metal moments that are too large, or that the real one lacks, and can choose the wrong order."], "caution": "The crystal's structure or ground state is in some doubt; see the notes after the results.", "structure": {"cell": {"a": 7.328, "c": 10.274}, "sites": [["Cu", "4c", 0.2465, 0.2465, 0.375], ["Fe", "4a", 0, 0.2478, 0], ["Al", "4b", 0.5, 0.2497, 0], ["Se", "8d", 0.0145, 0.2438, 0.7604], ["Se", "8d", 0.2438, 0.4818, -0.0026]], "relaxed_in": "r²SCAN", "starting_structure": "a calculated one from the Open Quantum Materials Database"}, "values": {"filled_shells": {"Cu 3d": {"electrons_per_atom": 9.7, "centre_eV": -2.38, "lower_mark_eV": -3.8, "upper_mark_eV": -1.1}, "Fe 3d": {"electrons_per_atom": 6.5, "centre_eV": -3.11, "lower_mark_eV": -4.8, "upper_mark_eV": -0.8}, "Al 3p": {"electrons_per_atom": 1.8, "centre_eV": null, "lower_mark_eV": null, "upper_mark_eV": -2.0}, "Se 4p": {"electrons_per_atom": 4.6, "centre_eV": -3.43, "lower_mark_eV": -5.9, "upper_mark_eV": -1.0}}, "states_at_the_fermi_level_per_eV_per_atom": 0.16, "mean_states_per_eV_per_atom_in_ranges_from_the_fermi_level": {"−1.5 to 0 eV": 0.62, "−0.3 to 0 eV": 0.27, "0 to 0.3 eV": 0.34, "0 to 1.5 eV": 0.43}, "shares_at_the_fermi_level_percent": {"Se 4p": 58, "Fe 3d": 22, "Cu 3d": 12, "Al 3p": 2, "the rest": 5}, "states_at_the_fermi_level_per_eV_per_atom_of_its_element": {"Cu 3d": 0.14, "Fe 3d": 0.25, "Al 3p": 0.024, "Se 4p": 0.16}}, "ground_state": {"method": "r²SCAN", "program": "our DFT code", "energy_above_hull_meV_per_atom": 56, "magnetic_order": "antiferromagnetic"}, "notes_on_the_results": {"notes": ["Part of Al 3p lies far down, among the s bands, which pull its lower mark down to −14.0 eV, and can pull its centre too, which comes out at −7.28 eV, so neither is given as a value.", "Within 1.5 eV of the Fermi level the density of states, per eV and atom and averaged over about 0.1 eV, is highest (0.92) at −1.45 eV. Within 1.5 eV of the Fermi level it is lowest (0.056) at +1.20 eV.", "The remaining notes are on the crystal's structure and ground state.", "In its magnetic order, a distortion strains the crystal by up to 0.3% and shifts atoms by up to 0.02 Å, which is averaged out in the structure that is given."]}, "run_times": {"this_property": ["Our DFT code, r²SCAN single point with density of states (28 atoms, 100 k-points, 567-point k-mesh for the density of states, spin-polarised): 8.7 min on 16 vCPUs (AMD EPYC)."]}}